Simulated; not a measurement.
{"formula": "Gd6IrI10", "space_group": "P-1", "property": "Mössbauer parameters", "of": {"nucleus": "193Ir"}, "method": {"name": "r²SCAN+rVV10", "program": "dft", "known_error": "These runs use the DFT code's usual PAW data, as the ground state did."}, "notes": ["The hyperfine field rests on the calculated magnetic order, leaves out its orbital and dipolar parts, which can be as large, and isn't given as a value. It has hardly been tested at this nucleus, and may be several times off.", "Spin–orbit coupling is left out, which can move the gradients at and beside Gd, Ir and I. In our tests it moved some heavy elements' by next to nothing, and Bi's in Bi₂Se₃ by over half.", "The gradients are those of the magnetic state, whose order, uneven filling of the orbitals or slight distortion can give a site a gradient or an asymmetry that the structure's symmetry forbids.", "The remaining notes are on the crystal's structure and ground state.", "r²SCAN+rVV10 can choose the wrong magnetic order, or give one to a crystal that really has none."], "caution": "The crystal's structure or ground state is in some doubt; see the notes after the results.", "values": {"sites": {"Ir": {"isomer_shift_mm_per_s": 3.51, "quadrupole_splitting_mm_per_s": 6.64, "Vzz_1e21_V_per_m2": 42.1, "asymmetry": 0.39, "Vzz_axis": "towards a neighbouring Gd", "contact_hyperfine_field_T": null}}}, "structure": {"cell": {"a": 7.688, "b": 9.595, "c": 9.678, "alpha": 107.81, "beta": 97.25, "gamma": 105.32}, "sites": [["Gd", "2i", 0.0289, 0.7158, 0.9152], ["Gd", "2i", 0.1142, 0.0396, 0.7534], ["Gd", "2i", 0.3627, 0.1331, 0.1727], ["Ir", "1a", 0, 0, 0], ["I", "2i", 0.0885, 0.3732, 0.8157], ["I", "2i", 0.2053, 0.7299, 0.6404], ["I", "2i", 0.2719, 0.0909, 0.4676], ["I", "2i", 0.364, 0.4645, 0.2772], ["I", "2i", 0.4503, 0.812, 0.0935]], "relaxed_in": "r²SCAN+rVV10", "starting_structure": "a guess, made by putting other elements into another crystal's structure, and relaxing or resizing it with learned potentials"}, "ground_state": {"method": "r²SCAN+rVV10", "program": "dft", "energy_above_hull_meV_per_atom": 0, "magnetic_order": "antiferromagnetic", "kind_of_order_is_decided_in_this_method": false}, "notes_on_the_results": {"notes": ["The parameters are for atoms at rest. Velocities are for the γ ray of 73 keV. The splitting has the sign of eQVzz, for the ground level's tabulated quadrupole moment Q of +751 mb (Stone, IAEA, INDC(NDS)-0833, 2021).", "At Ir the calculation gives a contact hyperfine field of size 52.9 T.", "By Löwdin's projections in the DFT code, Ir's d orbitals hold 7.85 electrons, and dxy + dx²−y² − (dxz + dyz)/2 − dz² is 0.00, with z along the axis of Vzz. These counts move charge from anions to cations, so they compare only between sites with like neighbours, and to about 0.03 electron. A positive imbalance makes Vzz more positive, but uneven p orbitals, which aren't counted, often outweigh it.", "The isomer shift is against Ir metal, from the density at the nucleus by a straight line that is fitted to the measured shifts of 7 sites. So few sites make the known error itself unsure, and five of them are complex ions, which we calculated in salts of our own choice.", "The remaining notes are on the crystal's structure and ground state.", "The magnetic order is undecided, since the lowest states are too close to rank with confidence.", "The ground state's band edges weren't searched for again with spin–orbit coupling, so its gap with that may be too wide.", "In r²SCAN+rVV10, a gap as narrow as this crystal's is often half the real one, or less."]}, "run_times": {"this_property": ["r²SCAN+rVV10 single point with electric field gradients (34 atoms, 40 k-points, spin-polarised): 1.9 min on 16 vCPUs (Intel Xeon).", "r²SCAN+rVV10 single point (34 atoms, 40 k-points, spin-polarised): 7.6 min on 16 vCPUs (Intel Xeon).", "Together these used 2.5 vCPU-hours."]}}